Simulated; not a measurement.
{"formula": "Ba2YInSe5", "space_group": "Cmc2_1", "property": "the gap in a hybrid whose exact exchange follows the crystal's screening at every distance", "method": {"name": "a range-separated dielectric-dependent hybrid, starting from the crystal as relaxed in r²SCAN+rVV10", "program": "dft", "run_in": "DD-RSH-CAM with spin–orbit coupling", "in_general": "DD-RSH-CAM (Chen et al., 2018, Phys. Rev. Materials 2, 073803) has full exact exchange at short range, and at long range a share 1/ε∞, by r²SCAN. Elements beyond Ni bring spin–orbit coupling, except beside some lanthanides. Zero-point motion is omitted. On 37 semiconductors without O or Cu, at measured cells, its mean error was 0.16 eV, and plain HSE06's 0.22. Many oxides' gaps are 0.5 to 1 eV too wide. The DFT code gives the permittivity, the screening and the levels. Our own scripts fit the range, and find the band edges, taking levels between the k-mesh's points from a like hybrid of shorter range."}, "values": {"band_gap_by_DD-RSH-CAM_in_eV": 2.38, "excess_of_the_least_direct_gap_over_the_band_gap_by_DD-RSH-CAM_in_eV": 0, "electronic_permittivity_by_r²SCAN": 6.1, "inverse_range_of_the_screening_in_Å⁻¹": 1.21}, "structure": {"cell": {"a": 4.27, "b": 18.811, "c": 13.322}, "sites": [["Ba", "4a", 0, 0.1172, 0], ["Ba", "4a", 0, 0.1325, 0.3679], ["Y", "4a", 0, 0.2107, 0.6639], ["In", "4a", 0, 0.4482, 0.2449], ["Se", "4a", 0, 0.05, 0.6314], ["Se", "4a", 0, 0.291, 0.0238], ["Se", "4a", 0, 0.3129, 0.3127], ["Se", "4a", 0, 0.3568, 0.6813], ["Se", "4a", 0, 0.4948, 0.9163]], "relaxed_in": "r²SCAN+rVV10", "starting_structure": "a measured one from the Crystallography Open Database"}, "notes_on_the_results": {"notes": ["The DFT code calculated the crystal as relaxed in r²SCAN+rVV10, with no atom moved, and made its orbitals self-consistent in the dielectric-dependent hybrid DD-RSH-CAM. Here its share of exact exchange falls from 100% at short range to 16.4% at long range, and the rest is PBE's. The share is half way down when two electrons are 0.39 Å apart.", "The share at long range is the inverse of the electronic permittivity, which by perturbation theory in r²SCAN is 6.10, the mean of the principal values 5.90, 6.05 and 6.35.", "The inverse range, μ = 1.21 Å⁻¹, is fitted to the screening, as calculated at 1224 wavevectors in the random-phase approximation on r²SCAN's bands.", "Band gap in DD-RSH-CAM, with spin–orbit coupling: 2.38 eV, direct, at Γ. Without the coupling the band gap is 2.49 eV. The change that the coupling makes was found on a coarser k-mesh."]}, "run_times": {"this_calculation": ["r²SCAN DFPT permittivity and Born charges with their ground state (18 atoms, 40 k-points, further k-points of its own for the field's response): 90 s on 16 vCPUs (AMD EPYC).", "RPA@r²SCAN dielectric matrix at one q-point with its ground state (18 atoms, 3 k-points, 2,232 empty bands, 100 eV screening cutoff): 2.3 min on 16 vCPUs (AMD EPYC).", "DD-RSH-CAM single point (18 atoms, 20 k-points): 93 s on 32 vCPUs (AMD EPYC).", "DD-RSH-CAM single point (18 atoms, 10 k-points): 1.7 min on 16 vCPUs (AMD EPYC).", "DD-RSH-CAM's screened stand-in single point with band energies (18 atoms, 20 k-points, bands at 2 k-points): 1.8 min on 32 vCPUs (AMD EPYC).", "DD-RSH-CAM's screened stand-in single point with band energies (18 atoms, 10 k-points, bands at 2 k-points): 3.0 min on 16 vCPUs (AMD EPYC).", "r²SCAN+SOC single point with band energies (18 atoms, 20 k-points, with a search for the band edges over many further k-points): 64 s on 16 vCPUs (AMD EPYC).", "DD-RSH-CAM+SOC single point (18 atoms, 10 k-points): 5.7 min on 32 vCPUs (AMD EPYC).", "Together these used 7.4 vCPU-hours."]}}